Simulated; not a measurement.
{"formula": "Fe2CoRh", "space_group": "P4/mmm", "property": "optical response and colour of a metal", "method": {"name": "r²SCAN", "program": "dft", "known_error": "In our tests on 21 metals, its reflectance near 633 nm missed the measured one by 4 percentage points in the median, but by 19 to 28 in copper, TiN and AuAl₂, and in an earlier test by 38 in VN."}, "notes": ["The spectrum is that of independent particles, without local fields or spin–orbit coupling. The free electrons' damping isn't calculated, but taken as 0.1 eV. The transitions between bands are smeared by 0.1 eV, and their lifetimes, which would smooth peaks and dips, are left out.", "A reflectance is a flat surface's at normal incidence, and the colour is that of its mirror reflection in daylight. They and ε are means over polarisations. The film is free-standing and has that mean ε, and the sunlight is AM1.5G. The sphere is far smaller than the wavelength, and a value for a range is a mean over photon energy. The dip is the lowest clear local minimum from 390 to 750 nm, and its place is only rough.", "These are the figures of the magnetic order that is given, and can change much with that order. The plasma energy and colour can be far off if the moments are false.", "The lowest plasmon is taken as the first energy at which ε₁ rises through zero with an ε₂ under 2, or under 5 if that zero is sharp.", "The remaining notes are on the crystal's structure and ground state.", "r²SCAN puts the magnetic metals Cr, Fe and Co too low in energy beside many of their compounds, so one that has been made can seem unstable, most of all where that element is among its competing phases.", "r²SCAN can give a metal moments that are too large, or that the real one lacks, and can choose the wrong order."], "caution": "The crystal's structure or ground state is in some doubt; see the notes after the results.", "structure": {"cell": {"a": 4.134, "c": 2.937}, "sites": [["Fe", "2e", 0, 0.5, 0.5], ["Co", "1a", 0, 0, 0], ["Rh", "1c", 0.5, 0.5, 0]], "relaxed_in": "r²SCAN", "starting_structure": "a calculated one from the Alexandria database"}, "values": {"unscreened_plasma_energy_of_free_electrons_eV": 6.19, "least_unscreened_plasma_energy_over_polarisations_eV": 5.9, "polarisation_of_plasmon_and_onset": "none, as they are those of the mean ε", "lowest_plasmon_eV": null, "interband_onset_eV": null, "reflectance_percent": {"450 nm": 55, "550 nm": 52, "633 nm": 50, "650 nm": 50}, "permittivity_at_633_nm": {"ε1": 4.8, "ε2": 20}, "dip_in_reflectance": {"wavelength_nm": 660, "reflectance_percent": 50}, "interband_ε2": {"0.5 eV": 30, "0.75 eV": 12, "1 eV": 11, "1.25 eV": 20, "1.5 eV": 22, "2 eV": 20, "3 eV": 24, "5 eV": 6.5}, "colour_CIELAB": {"L*": 77, "a*": -1, "b*": -3, "C*": 3}, "sunlight_absorbed_by_an_opaque_piece_percent": 40, "daylight_through_a_10_nm_film_percent": 20, "width_of_hyperbolic_range_eV": 0.0, "absorption_of_a_small_sphere_in_water_um2_per_um3": {"400 to 700 nm": 11, "700 to 1350 nm": 6.4}, "mean_interband_ε2_from_800_to_2500_nm": 18}, "ground_state": {"method": "r²SCAN", "program": "dft", "energy_above_hull_meV_per_atom": 36, "magnetic_order": "ferromagnetic"}, "notes_on_the_results": {"notes": ["The free electrons' plasma energy is 6.19 eV (6.3 across c and 5.9 along c). The mean ε₁ first rises through zero at 1.18 eV, but with an ε₂ of 17 that is too damped to count as a plasmon. The mean ε has no plasmon up to 24 eV.", "Up to 8 eV, the mean ε₂ of the transitions between bands has local peaks of 28 at 1.4 eV, 25 at 2.9 eV and 4.6 at 7.4 eV. It is already over 1 at 0.3 eV, the lowest energy that is looked at, so no onset is given.", "At 633 nm, depending on the polarisation, it reflects 50% across c and 52% along c, a contrast of 2 points.", "Between 0.5 and 5 eV, a small sphere of it in water absorbs with its most prominent peak at 1.14 eV, where its cross-section for each volume is 7.9 μm² per μm³ and ε is −5.4 + 13i for the polarisation that absorbs most. By 5 eV that cross-section has risen further, to 76. The sphere's plasmon needs ε₁ near −3.5 and a small ε₂.", "From 7.17 eV to 7.32 eV, ε₁ is negative for one polarisation and positive for another, and that is the widest of several such stretches. But to count as hyperbolic it has to be larger in size than ε₂ in both, and no such range is 0.05 eV wide. Within that stretch it comes nearest at 7.24 eV, where ε is −0.40 + 3.8i across c and 0.16 + 3.9i along c.", "The remaining notes are on the crystal's structure and ground state.", "The ground state leaves out spin–orbit coupling, which is strong on Rh, and can change or remove the moments, and with them the order and any gap."]}, "run_times": {"this_property": ["r²SCAN single point with independent-particle optics (4 atoms, 4,096 k-points, 77 bands, k·p interpolation between the k-points, spin-polarised): 4.8 min on 4 vCPUs (Intel Xeon)."]}}